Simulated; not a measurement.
{"material": "ScCu₂Ga on 3C-SiC(001)", "family": "contacts to silicon carbide", "design": {"semiconductor": "3C-SiC", "face": "(001)", "contact": "ScCu2Ga"}, "name": "ScCu₂Ga on 3C-SiC(001)", "semiconductor": "3C-SiC", "semiconductor_face": "(001)", "contact": "ScCu2Ga", "contact_structure": "relaxed from COD 1524876", "contact_space_group": "Fm-3m", "spin": "none, so any magnetic order is left out", "terminating_element": null, "segregated_element": null, "method": "Periodic cells of alternating semiconductor and contact, each with two interfaces and its own orientation of the contact, which takes the strain. The learned potential PET-MAD chose each cell's endings and arrangement. Our DFT code then relaxed all but the semiconductor's middle in r²SCAN (PAW, 480 eV). A barrier joins r²SCAN's Fermi level to the bulk's HSE06 band edges through the electrostatic potential in that middle, with spin–orbit coupling in the valence edge. It and the interface energy are means of the cell's two interfaces. The interface energy is against the bulk semiconductor and the strained contact, whose strain energy is the learned potential's, at the chemical potentials given, which are in the middle of any range that is left free, and against the pure element for any added atoms. That with no reservoir has each cell at the potentials that favour it least, of those that the two crystals allow. A relaxation has settled once its forces are under 0.12 eV/Å and the next step promises under 0.03 eV, or once they are under 0.35 eV/Å and two steps have gained under 0.03 eV.", "check_against_measurements": {"summary": "This method failed its comparison with measurements on such contacts. Against 8 published barriers of cleanly laid or reacted contacts on bare 6H-SiC, it was 0.39 eV off (root mean square), and 0.18 eV too high on average. Seven more, on oxygen-covered 3C-SiC, were 0.71 eV too low. Over all 15, the difference between two contacts was 0.51 eV off, which is worse than the 0.41 eV of predicting none, and had the right sign in only 12 of 23 pairs that differ by 0.2 eV or more. Most compounds, and interface energies, are unchecked. The calculated gaps are 0.11 to 0.14 eV under the measured ones in Hara's thesis (Kyoto University). So these values are this method's, and aren't known to be a real contact's.", "properties": {}}, "notes": ["with one cell, the barrier is that of the arrangement found, and another search could give a different one", "every interface is clean and at 0 K; the search lets the outer 3 to 4 Å of each crystal mix, which for a reactive metal can take up most or all of the contact, as that may be only 11 Å thick", "the search is short and can miss the lowest arrangement, and the barriers have no image lowering or band bending", "the k-mesh is shifted to leave out the zone's centre, so states at a band's very edge aren't sampled; a negative barrier means that the Fermi level lies in the band, and its size is rough", "VASP supplied the band edges' small steps from the k-mesh to the true extrema, and the spin–orbit shift"], "electron_barrier_eV": 0.61, "hole_barrier_eV": 1.61, "hse06_band_gap_eV": 2.22, "interface_energy_J_per_m2": 1.52, "interface_energy_with_no_reservoir_J_per_m2": 1.98, "values_are": "means over the cells", "cells_without_a_result": 0, "barrier_standard_error_eV": 0.37, "barrier_standard_error_is": "from the difference between a cell's two interfaces", "chemical_potentials_against_the_elements_eV": {"Si": -0.36, "C": -0.36, "Sc": -0.55, "Cu": -0.27, "Ga": -0.55}, "cells": [{"contact_face": "(100)", "contact_strains_percent": [0.4, 0.4], "area_angstrom2": 37.9, "formula": "C40Cu16Ga10Sc10Si43", "electron_barrier_eV": 0.61, "hole_barrier_eV": 1.61, "interface_energy_J_per_m2": 1.52, "rough_electron_barriers_at_the_semiconductors_upper_and_lower_faces_from_the_field_in_its_middle_eV": [0.24, 0.99], "k_mesh": [4, 4, 1], "largest_force_eV_per_angstrom": 0.093, "relaxation_settled": true, "thickest_mixed_layer_angstrom": 0.0, "contact_atoms": 36, "contact_atoms_over_3.6_angstrom_from_the_semiconductors": 27, "structure_from_the_learned_potential": {"lattice_angstrom": [[6.157, 0.0, 0.0], [0.0, 6.157, 0.0], [-1.722, 1.725, 38.171]], "species": ["Ga", "Ga", "Sc", "Sc", "Cu", "Cu", "Cu", "Sc", "Cu", "Ga", "Ga", "Sc", "Si", "Si", "Si", "C", "C", "C", "C", "Si", "Si", "Si", "Si", "C", "C", "C", "C", "Si", "Si", "Si", "Si", "C", "C", "C", "C", "Si", "Si", "Si", "Si", "C", "C", "C", "C", "Si", "Si", "Si", "Si", "C", "C", "C", "C", "Si", "Si", "Si", "Si", "C", "C", "C", "C", "Si", "Si", "Si", "Si", "C", "C", "C", "C", "Si", "Si", "Si", "Si", "C", "C", "C", "C", "Si", "Si", "Si", "Si", "C", "C", "C", "C", "Si", "Si", "Si", "Si", "C", "C", "C", "C", "Si", "Si", "Si", "Si", "Ga", "Ga", "Sc", "Sc", "Cu", "Cu", "Cu", "Cu", "Sc", "Sc", "Ga", "Ga", "Cu", "Cu", "Cu", "Cu", "Sc", "Ga", "Sc", "Ga", "Cu", "Cu", "Cu", "Cu"], "cartesian_positions_angstrom": [[4.832, 5.995, -17.649], [1.74, 2.884, -17.626], [4.828, 2.953, -17.452], [1.756, 5.857, -17.37], [0.327, 1.418, -16.029], [3.044, 4.122, -15.791], [2.759, 1.687, -15.579], [4.746, 5.877, -14.872], [0.891, 3.586, -14.896], [4.839, 2.732, -14.696], [1.627, 5.947, -14.395], [2.845, 3.098, -12.904], [6.063, 3.115, -12.618], [5.988, 6.164, -12.496], [3.3, 6.148, -12.438], [0.01, 1.576, -11.478], [6.144, 4.615, -11.443], [3.085, 1.525, -11.429], [3.08, 4.634, -11.4], [1.559, 1.544, -10.375], [4.602, 1.564, -10.368], [1.55, 4.623, -10.361], [4.596, 4.608, -10.344], [1.536, 3.079, -9.267], [1.521, 0.008, -9.265], [4.632, 0.012, -9.261], [4.621, 3.08, -9.25], [3.077, 0.007, -8.185], [3.075, 3.08, -8.172], [0.004, 3.078, -8.169], [6.155, 0.005, -8.167], [3.078, 4.624, -7.084], [3.077, 1.542, -7.081], [0.001, 4.619, -7.076], [0.001, 1.543, -7.072], [4.617, 4.62, -5.992], [1.54, 4.62, -5.992], [4.616, 1.541, -5.99], [1.541, 1.54, -5.989], [1.54, 0.001, -4.898], [1.54, 3.08, -4.899], [4.617, 0.001, -4.899], [4.616, 3.08, -4.899], [3.079, 3.079, -3.81], [3.079, 0.0, -3.81], [6.157, 3.079, -3.81], [6.157, 0.0, -3.81], [3.079, 4.618, -2.721], [3.079, 1.539, -2.721], [6.157, 4.618, -2.721], [6.157, 1.539, -2.721], [4.618, 1.539, -1.633], [4.618, 4.618, -1.633], [1.539, 1.539, -1.633], [1.539, 4.618, -1.633], [4.618, 3.079, -0.544], [4.618, 0.0, -0.544], [1.539, 3.079, -0.544], [1.539, 0.0, -0.544], [0.0, 0.0, 0.544], [0.0, 3.079, 0.544], [3.079, 0.0, 0.544], [3.079, 3.079, 0.544], [0.0, 1.539, 1.633], [0.0, 4.618, 1.633], [3.079, 1.539, 1.633], [3.079, 4.618, 1.633], [1.539, 4.618, 2.721], [1.539, 1.539, 2.721], [4.618, 4.618, 2.721], [4.618, 1.539, 2.721], [1.539, 0.0, 3.81], [1.539, 3.079, 3.81], [4.618, 0.0, 3.81], [4.618, 3.079, 3.81], [3.079, 3.075, 4.898], [3.079, -0.001, 4.898], [6.157, 3.078, 4.898], [6.157, -0.004, 4.898], [-0.0, 1.537, 5.99], [3.079, 4.615, 5.99], [3.078, 1.537, 5.995], [6.158, 4.615, 5.995], [4.624, 1.535, 7.077], [4.612, 4.613, 7.077], [1.532, 1.534, 7.078], [1.547, 4.613, 7.078], [4.618, -0.004, 8.173], [4.618, 3.074, 8.173], [1.539, 3.074, 8.173], [1.538, -0.005, 8.174], [-0.001, 5.997, 9.261], [3.078, 2.919, 9.26], [3.079, 0.15, 9.261], [0.0, 3.228, 9.261], [3.114, 4.617, 11.387], [0.036, 1.539, 11.387], [3.123, 1.536, 11.561], [0.045, 4.612, 11.561], [1.577, 0.003, 13.026], [4.656, 6.148, 13.026], [4.653, 3.083, 13.029], [1.58, 3.071, 13.03], [0.033, 1.534, 14.506], [3.112, 4.617, 14.511], [0.037, 4.619, 14.562], [3.115, 1.534, 14.564], [4.658, 3.082, 16.05], [4.653, 6.15, 16.08], [1.571, 6.151, 16.066], [1.567, 3.081, 16.065], [0.033, 4.604, 17.586], [0.031, 1.54, 17.589], [3.115, 1.553, 17.57], [3.112, 4.604, 17.601], [1.549, 3.036, 19.151], [1.566, 6.168, 19.08], [4.646, 6.173, 19.087], [4.688, 3.049, 19.17]]}, "structure_relaxed_in_r2scan": {"lattice_angstrom": [[6.157, 0.0, 0.0], [0.0, 6.157, 0.0], [-1.705, 1.653, 38.098]], "species": ["Ga", "Ga", "Sc", "Sc", "Cu", "Cu", "Cu", "Sc", "Cu", "Ga", "Ga", "Sc", "Si", "Si", "Si", "C", "C", "C", "C", "Si", "Si", "Si", "Si", "C", "C", "C", "C", "Si", "Si", "Si", "Si", "C", "C", "C", "C", "Si", "Si", "Si", "Si", "C", "C", "C", "C", "Si", "Si", "Si", "Si", "C", "C", "C", "C", "Si", "Si", "Si", "Si", "C", "C", "C", "C", "Si", "Si", "Si", "Si", "C", "C", "C", "C", "Si", "Si", "Si", "Si", "C", "C", "C", "C", "Si", "Si", "Si", "Si", "C", "C", "C", "C", "Si", "Si", "Si", "Si", "C", "C", "C", "C", "Si", "Si", "Si", "Si", "Ga", "Ga", "Sc", "Sc", "Cu", "Cu", "Cu", "Cu", "Sc", "Sc", "Ga", "Ga", "Cu", "Cu", "Cu", "Cu", "Sc", "Ga", "Sc", "Ga", "Cu", "Cu", "Cu", "Cu"], "cartesian_positions_angstrom": [[4.841, 6.08, -17.675], [1.689, 2.953, -17.604], [4.796, 3.018, -17.394], [1.739, 5.914, -17.352], [0.285, 1.441, -16.024], [2.978, 4.165, -15.764], [2.697, 1.75, -15.548], [4.655, 5.943, -14.866], [0.853, 3.562, -14.874], [4.789, 2.788, -14.7], [1.62, 5.952, -14.416], [2.81, 3.085, -12.895], [6.057, 3.096, -12.624], [6.015, 6.149, -12.507], [3.262, 6.141, -12.455], [0.012, 1.556, -11.49], [6.144, 4.603, -11.46], [3.091, 1.511, -11.434], [3.088, 4.628, -11.412], [1.561, 1.532, -10.376], [4.606, 1.552, -10.367], [1.552, 4.613, -10.367], [4.6, 4.6, -10.346], [1.54, 3.071, -9.274], [1.525, -0.004, -9.271], [4.635, 0.002, -9.265], [4.624, 3.071, -9.256], [3.08, 0.0, -8.187], [3.077, 3.073, -8.177], [0.007, 3.072, -8.174], [6.159, -0.001, -8.173], [3.079, 4.617, -7.089], [3.078, 1.535, -7.084], [0.003, 4.614, -7.082], [0.003, 1.537, -7.078], [4.619, 4.616, -5.996], [1.541, 4.616, -5.994], [4.619, 1.538, -5.993], [1.54, 1.537, -5.991], [1.54, -0.002, -4.898], [1.541, 3.078, -4.898], [4.618, -0.002, -4.9], [4.617, 3.077, -4.899], [3.079, 3.079, -3.81], [3.079, 0.0, -3.81], [6.157, 3.079, -3.81], [6.157, 0.0, -3.81], [3.079, 4.618, -2.721], [3.079, 1.539, -2.721], [6.157, 4.618, -2.721], [6.157, 1.539, -2.721], [4.618, 1.539, -1.633], [4.618, 4.618, -1.633], [1.539, 1.539, -1.633], [1.539, 4.618, -1.633], [4.618, 3.079, -0.544], [4.618, 0.0, -0.544], [1.539, 3.079, -0.544], [1.539, 0.0, -0.544], [0.0, 0.0, 0.544], [0.0, 3.079, 0.544], [3.079, 0.0, 0.544], [3.079, 3.079, 0.544], [0.0, 1.539, 1.633], [0.0, 4.618, 1.633], [3.079, 1.539, 1.633], [3.079, 4.618, 1.633], [1.539, 4.618, 2.721], [1.539, 1.539, 2.721], [4.618, 4.618, 2.721], [4.618, 1.539, 2.721], [1.539, 0.0, 3.81], [1.539, 3.079, 3.81], [4.618, 0.0, 3.81], [4.618, 3.079, 3.81], [3.079, 3.077, 4.901], [3.079, 0.001, 4.901], [6.157, 3.08, 4.901], [6.157, -0.002, 4.901], [0.001, 1.539, 5.997], [3.08, 4.618, 5.997], [3.08, 1.539, 5.995], [6.158, 4.618, 5.997], [4.62, 1.54, 7.087], [4.618, 4.618, 7.089], [1.539, 1.539, 7.087], [1.542, 4.618, 7.088], [4.619, 0.001, 8.181], [4.619, 3.079, 8.182], [1.542, 3.078, 8.181], [1.542, -0.0, 8.181], [0.002, 6.103, 9.278], [3.08, 3.005, 9.277], [3.08, 0.074, 9.277], [0.002, 3.132, 9.278], [3.088, 4.618, 11.458], [0.009, 1.538, 11.463], [3.08, 1.54, 11.52], [0.005, 4.62, 11.508], [1.554, -0.016, 13.024], [4.624, 6.155, 13.01], [4.628, 3.077, 13.015], [1.547, 3.095, 13.025], [0.009, 1.535, 14.465], [3.102, 4.616, 14.482], [0.011, 4.623, 14.562], [3.099, 1.54, 14.563], [4.659, 3.092, 16.048], [4.638, 6.151, 16.068], [1.56, 6.157, 16.03], [1.547, 3.079, 16.026], [0.038, 4.618, 17.565], [0.023, 1.534, 17.544], [3.094, 1.559, 17.538], [3.096, 4.604, 17.549], [1.531, 3.055, 19.113], [1.575, 6.145, 19.047], [4.626, 6.16, 19.036], [4.702, 3.061, 19.098]]}}], "notes_on_the_results": {"notes": ["the search could add or remove atoms at the chemical potentials given, as if from a reservoir, and the interface energy includes what that gained; had the two crystals been their only source, with pure elements left over, the same cells would give 1.98 J/m², or less if those elements reacted in turn"]}, "run_times": ["structure search with the learned potential PET-MAD (119 atoms): 730 s on 16 vCPUs (AMD EPYC).", "r²SCAN relaxation in our DFT code (119 atoms): 112 s on 16 vCPUs (AMD EPYC).", "r²SCAN single point in our DFT code (119 atoms): 436 s on 16 vCPUs (Intel Xeon)."]}